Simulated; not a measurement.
{"material": "amorphous SiO₂/largely crystalline HfO₂ with an oxide layer of 75% Sc and 25% Ga", "family": "dipole layers between amorphous silica and largely crystalline hafnia", "design": {"dopant": "Ga", "codopant": "Sc", "share": 75}, "added_cations_1e14_per_cm2": {"Ga": 1.81, "Sc": 5.44}, "method": "Learned potentials made this structure. NEP89 quenched the two films, and PET-MAD relaxed them, and then, with every mass set to 25 u, melted the middle of the stack at 5000 K, held it at 3200 K for 4.5 ps, cooled it to 1400 K in 9 ps and then to 100 K, and relaxed it. r²SCAN at 500 eV (PAW, Γ point, dipole correction) then relaxed it for up to 12 steps, towards 0.12 eV/Å. Atoms tagged 0 stayed where the potentials put them, and those tagged 2 moved as one body. The undoped stacks' and crystalline oxides' values were calculated beforehand in the DFT code, with the same PAW files. A threshold shift is the vacuum step of a blank, which is the same stack with a layer of HfO₂, less this stack's.", "check_against_measurements": "This method missed its check: for six elements, differences between mean shifts were 0.32 V off, where 0.25 was allowed and predicting no change gives 0.44. That supports a large change's direction, and not its size. The other quantities are unchecked. No measured shift was compared for Ga. Measured with Sc alone, in other stacks: −0.05 V for a whole film of its oxide, with fixed charge taken out (Adachi et al., ECS Transactions 11(4), 157, 2007).", "limits": "There is no silicon channel, gate metal or fixed charge, and the layer was put at the interface by hand. The potentials have no explicit long-range electrostatics. PET-MAD's energies favour large dipoles more than r²SCAN's do, so it probably exaggerates differences between layers. The slab's free faces can set its gap. The melt's height is fixed by an assumed volume for each oxide, which the added thickness mostly repeats.", "note": "This is one small glass. Its step scatters from glass to glass by 0.6 to 1.2 V, depending on the layer, so only the mean of many is a prediction. A state's shares are as the DFT code divides it among the atoms, and another division would give other shares.", "zero_of_the_shifts": "The blank only adds HfO₂ to HfO₂, which should shift nothing, yet its vacuum step lies 0.26 ± 0.05 V from that of the stack with no layer, for an unknown cause. So the zero of these shifts is unsure by about that much, and those from the blank were mostly more negative than the measured ones. This layer's mean shift is negative from the blank and positive from the stack with no layer, so the calculation doesn't show which way it moves a threshold.", "threshold_shift_of_all_cells_V": {"mean": -0.206, "standard_error": 0.065, "cells": 125, "mean_from_the_stack_with_no_layer": 0.062}, "r2SCAN": {"vacuum_step_hafnia_less_silica_eV": -1.794, "slab_gap_eV": 4.12, "highest_filled_state_shares": {"Si": 0.01, "O": 0.94, "Hf": 0.01, "Ga": 0.01, "Sc": 0.03}, "lowest_empty_state_shares": {"Si": 0.0, "O": 0.4, "Hf": 0.56, "Ga": 0.0, "Sc": 0.04}, "threshold_shift_V": 0.376, "largest_force_left_eV_per_angstrom": 0.071, "dopants": {"Ga": {"effective_coordination_number": 4.31, "oxygen_bond_angstrom": 1.884, "share_of_its_oxygens_on_Si": 0.25, "share_of_its_oxygens_on_Hf": 0.5}, "Sc": {"effective_coordination_number": 5.02, "oxygen_bond_angstrom": 2.102, "share_of_its_oxygens_on_Si": 0.4, "share_of_its_oxygens_on_Hf": 0.6}}, "Si_O_Si_bridges": 42, "oxygens_on_one_Si": 12, "O_O_bonds": 0}, "structure_from_the_learned_potentials": {"cell_angstrom": [10.5, 10.5, 29.0], "elements": "Si O O Si Si Si Si O O Si Si O Si O O O O O O Si O O Si O O O O Si O Si O Si O O O O O O Si O O O Si O Si O Si Si O Si O Si Si O O Si O O O O O O O Si O Si O O O O O O O O O Hf Hf Hf O O O Hf O Hf O Hf O Hf Hf Hf O O O Hf O O Hf Hf O O Hf Hf O O O Hf O O Hf O O Hf O O O O O Hf Hf O O Hf O O Hf O O Hf Hf O O O O O O O O O O O Hf O O O Ga Sc O Ga O O Sc O O O Sc O Sc O Sc O O O Sc O", "tags": "00011000001101010111011001100101111101110100111110001101111001001010101012121222221222212211211211212121112211121121212211221222211121121121112211111111111111111111", "positions_angstrom": [[0.76, 0.581, 6.037], [4.452, 4.374, 8.203], [8.65, 3.185, 6.926], [3.222, 1.348, 13.424], [8.645, 4.415, 10.48], [4.683, 7.5, 6.737], [5.706, 1.906, 6.13], [0.191, 9.733, 6.744], [2.17, 0.05, 5.385], [8.631, 1.666, 6.337], [6.564, 6.476, 10.6], [5.084, 7.175, 10.424], [9.533, 9.768, 7.886], [1.72, 1.682, 14.038], [4.379, 6.017, 6.124], [6.828, 4.127, 13.103], [1.183, 1.844, 6.962], [0.918, 9.613, 11.677], [1.193, 3.917, 15.572], [7.77, 0.015, 13.03], [5.341, 3.475, 5.865], [5.285, 9.796, 9.403], [3.103, 4.127, 12.211], [3.704, 10.429, 7.64], [3.813, 7.754, 8.092], [9.67, 6.769, 13.621], [7.257, 6.821, 12.058], [9.352, 4.511, 7.53], [2.787, 3.875, 6.226], [1.258, 2.271, 15.468], [4.206, 8.718, 5.746], [8.026, 3.083, 12.906], [10.065, 9.899, 9.432], [3.69, 2.7, 12.683], [7.53, 1.6, 13.252], [2.821, 7.895, 12.545], [7.197, 1.58, 5.587], [8.585, 3.057, 11.355], [3.58, 3.433, 9.283], [7.064, 4.925, 10.283], [8.646, 0.603, 7.58], [9.46, 7.991, 11.201], [1.56, 3.396, 7.174], [2.054, 3.38, 8.719], [4.351, 8.396, 9.535], [10.395, 1.571, 16.08], [8.944, 6.832, 12.175], [2.488, 9.276, 11.766], [3.035, 8.942, 10.278], [7.62, 7.162, 7.885], [9.89, 1.242, 5.344], [4.726, 0.668, 8.67], [3.383, 6.775, 13.547], [3.172, 0.086, 12.411], [8.622, 8.436, 7.882], [9.95, 9.516, 11.011], [7.354, 7.212, 9.439], [4.044, 1.863, 9.578], [1.568, 4.38, 12.579], [9.582, 4.357, 9.126], [0.354, 4.46, 6.895], [8.905, 10.415, 11.856], [4.675, 0.869, 5.41], [4.265, 4.461, 6.579], [8.241, 9.908, 14.497], [3.661, 10.243, 6.015], [9.693, 5.441, 16.019], [8.454, 5.859, 7.301], [9.419, 5.439, 11.485], [5.608, 1.663, 7.747], [3.539, 4.255, 10.655], [6.298, 7.531, 6.998], [2.391, 4.9, 18.903], [6.557, 1.589, 23.654], [6.552, 4.671, 15.977], [5.119, 1.588, 22.128], [6.321, 1.713, 18.267], [10.374, 5.084, 22.124], [6.231, 10.337, 21.841], [9.002, 5.082, 23.592], [3.705, 6.844, 21.648], [10.369, 1.588, 22.125], [2.342, 1.822, 16.615], [5.116, 8.589, 22.134], [3.703, 10.341, 21.646], [7.704, 10.336, 23.226], [8.963, 3.328, 21.64], [3.476, 6.775, 19.233], [7.707, 6.836, 23.226], [7.708, 3.333, 23.224], [2.084, 6.387, 14.486], [10.107, 8.626, 19.985], [3.746, 8.593, 23.606], [0.828, 5.174, 17.407], [10.294, 6.679, 18.24], [8.957, 6.838, 21.641], [3.494, 10.252, 19.505], [8.653, 10.283, 19.595], [1.305, 8.588, 23.653], [9.702, 5.065, 20.092], [2.454, 6.838, 23.23], [9.064, 3.227, 19.561], [6.24, 3.336, 21.833], [10.216, 1.514, 19.945], [9.955, 10.313, 18.002], [3.634, 3.291, 19.539], [0.99, 3.336, 21.833], [6.563, 5.084, 23.654], [0.872, 1.33, 18.084], [7.57, 1.83, 16.539], [0.045, 8.285, 16.052], [2.456, 3.336, 23.227], [4.893, 3.278, 17.951], [2.352, 8.393, 19.613], [0.983, 6.838, 21.84], [4.872, 8.652, 19.714], [0.981, 10.339, 21.84], [8.874, 6.925, 19.594], [2.452, 10.339, 23.23], [8.998, 8.588, 23.596], [2.118, 6.925, 17.325], [6.38, 8.393, 18.004], [3.747, 1.588, 23.602], [3.712, 3.334, 21.644], [5.977, 5.045, 17.886], [6.232, 6.839, 21.842], [1.31, 5.085, 23.653], [10.368, 8.589, 22.126], [5.123, 5.085, 22.129], [4.869, 6.784, 17.767], [7.69, 1.637, 19.76], [7.31, 6.452, 18.428], [8.954, 10.339, 21.639], [4.851, 5.108, 19.906], [4.948, 1.673, 20.062], [6.558, 8.587, 23.656], [2.382, 1.694, 19.444], [8.037, 8.435, 16.776], [1.305, 1.591, 23.654], [7.591, 8.566, 19.745], [3.707, 0.001, 16.215], [4.64, 0.451, 17.988], [3.751, 5.087, 23.598], [8.997, 1.583, 23.599], [9.018, 7.233, 15.612], [8.336, 3.622, 16.03], [4.763, 7.222, 14.262], [1.736, 7.785, 15.632], [5.38, 9.23, 16.288], [4.234, 1.043, 14.639], [0.787, 8.503, 18.228], [2.707, 9.197, 15.214], [6.424, 9.668, 12.831], [3.974, 5.343, 12.948], [8.627, 0.014, 16.342], [9.158, 3.554, 14.042], [6.271, 8.673, 14.556], [0.019, 3.368, 18.08], [0.276, 4.963, 13.944], [2.13, 10.127, 17.864], [7.207, 10.358, 18.078], [7.571, 3.751, 18.293], [6.118, 5.573, 14.163], [7.349, 6.989, 14.752]]}, "structure_after_r2SCAN": {"cell_angstrom": [10.5, 10.5, 29.0], "elements": "Si O O Si Si Si Si O O Si Si O Si O O O O O O Si O O Si O O O O Si O Si O Si O O O O O O Si O O O Si O Si O Si Si O Si O Si Si O O Si O O O O O O O Si O Si O O O O O O O O O Hf Hf Hf O O O Hf O Hf O Hf O Hf Hf Hf O O O Hf O O Hf Hf O O Hf Hf O O O Hf O O Hf O O Hf O O O O O Hf Hf O O Hf O O Hf O O Hf Hf O O O O O O O O O O O Hf O O O Ga Sc O Ga O O Sc O O O Sc O Sc O Sc O O O Sc O", "tags": "00011000001101010111011001100101111101110100111110001101111001001010101012121222221222212211211211212121112211121121212211221222211121121121112211111111111111111111", "positions_angstrom": [[0.76, 0.581, 6.037], [4.452, 4.374, 8.203], [8.65, 3.185, 6.926], [3.216, 1.318, 13.385], [8.624, 4.405, 10.462], [4.683, 7.5, 6.737], [5.706, 1.906, 6.13], [0.191, 9.733, 6.744], [2.17, 0.05, 5.385], [8.631, 1.666, 6.337], [6.545, 6.468, 10.582], [5.07, 7.171, 10.415], [9.533, 9.768, 7.886], [1.713, 1.634, 13.999], [4.379, 6.017, 6.124], [6.802, 4.116, 13.059], [1.183, 1.844, 6.962], [0.895, 9.597, 11.673], [1.152, 3.871, 15.517], [7.731, 0.002, 12.98], [5.341, 3.475, 5.865], [5.281, 9.791, 9.4], [3.081, 4.104, 12.179], [3.704, 10.429, 7.64], [3.813, 7.754, 8.092], [9.636, 6.741, 13.611], [7.233, 6.813, 12.042], [9.352, 4.511, 7.53], [2.787, 3.875, 6.226], [1.247, 2.228, 15.424], [4.206, 8.718, 5.746], [7.989, 3.06, 12.865], [10.065, 9.891, 9.428], [3.673, 2.685, 12.666], [7.482, 1.582, 13.216], [2.782, 7.875, 12.51], [7.197, 1.58, 5.587], [8.559, 3.037, 11.321], [3.582, 3.43, 9.272], [7.047, 4.92, 10.262], [8.646, 0.603, 7.58], [9.441, 7.979, 11.2], [1.56, 3.396, 7.174], [2.054, 3.38, 8.719], [4.344, 8.397, 9.529], [10.402, 1.506, 16.036], [8.913, 6.819, 12.162], [2.463, 9.263, 11.734], [3.014, 8.936, 10.252], [7.62, 7.162, 7.885], [9.89, 1.242, 5.344], [4.726, 0.668, 8.67], [3.345, 6.756, 13.506], [3.168, 0.068, 12.364], [8.622, 8.436, 7.882], [9.932, 9.505, 10.999], [7.351, 7.21, 9.436], [4.039, 1.863, 9.57], [1.54, 4.344, 12.529], [9.582, 4.357, 9.126], [0.354, 4.46, 6.895], [8.882, 10.412, 11.824], [4.675, 0.869, 5.41], [4.265, 4.461, 6.579], [8.197, 9.882, 14.443], [3.661, 10.243, 6.015], [9.648, 5.395, 15.988], [8.454, 5.859, 7.301], [9.387, 5.422, 11.484], [5.608, 1.663, 7.747], [3.542, 4.257, 10.641], [6.298, 7.531, 6.998], [2.369, 4.837, 18.85], [6.515, 1.534, 23.603], [6.523, 4.632, 15.932], [5.077, 1.533, 22.077], [6.305, 1.664, 18.217], [10.332, 5.029, 22.073], [6.189, 10.282, 21.79], [8.96, 5.028, 23.541], [3.663, 6.789, 21.598], [10.327, 1.533, 22.074], [2.336, 1.795, 16.573], [5.074, 8.535, 22.083], [3.661, 10.286, 21.595], [7.662, 10.282, 23.175], [8.921, 3.273, 21.59], [3.45, 6.721, 19.177], [7.665, 6.781, 23.175], [7.665, 3.278, 23.173], [2.044, 6.351, 14.437], [10.071, 8.576, 19.933], [3.703, 8.538, 23.555], [0.808, 5.128, 17.352], [10.276, 6.617, 18.21], [8.915, 6.783, 21.59], [3.471, 10.205, 19.453], [8.622, 10.236, 19.543], [1.263, 8.534, 23.602], [9.663, 5.013, 20.047], [2.412, 6.783, 23.18], [9.042, 3.182, 19.501], [6.198, 3.282, 21.782], [10.186, 1.459, 19.89], [9.931, 10.258, 17.952], [3.609, 3.239, 19.484], [0.948, 3.281, 21.782], [6.52, 5.029, 23.603], [0.847, 1.278, 18.034], [7.578, 1.791, 16.507], [0.013, 8.228, 16.019], [2.414, 3.281, 23.176], [4.875, 3.222, 17.902], [2.324, 8.334, 19.557], [0.941, 6.783, 21.789], [4.842, 8.599, 19.671], [0.939, 10.284, 21.789], [8.841, 6.875, 19.543], [2.41, 10.284, 23.179], [8.955, 8.533, 23.545], [2.091, 6.867, 17.267], [6.351, 8.343, 17.95], [3.705, 1.534, 23.551], [3.67, 3.28, 21.594], [5.948, 4.996, 17.838], [6.19, 6.784, 21.791], [1.268, 5.03, 23.602], [10.326, 8.534, 22.075], [5.081, 5.03, 22.078], [4.838, 6.734, 17.717], [7.668, 1.593, 19.706], [7.279, 6.403, 18.383], [8.911, 10.284, 21.588], [4.82, 5.055, 19.859], [4.921, 1.62, 20.013], [6.515, 8.532, 23.605], [2.357, 1.646, 19.392], [8.016, 8.388, 16.733], [1.262, 1.536, 23.604], [7.562, 8.522, 19.69], [3.682, -0.043, 16.17], [4.62, 0.391, 17.946], [3.709, 5.032, 23.547], [8.955, 1.528, 23.548], [8.98, 7.186, 15.563], [8.295, 3.601, 15.976], [4.72, 7.206, 14.224], [1.703, 7.745, 15.585], [5.356, 9.187, 16.232], [4.227, 0.996, 14.599], [0.751, 8.451, 18.18], [2.656, 9.174, 15.182], [6.391, 9.651, 12.764], [3.938, 5.321, 12.926], [8.609, -0.04, 16.298], [9.125, 3.52, 13.997], [6.236, 8.648, 14.486], [-0.003, 3.326, 18.035], [0.246, 4.925, 13.884], [2.1, 10.082, 17.825], [7.181, 10.313, 18.023], [7.537, 3.717, 18.255], [6.064, 5.539, 14.132], [7.3, 6.952, 14.715]]}, "run_times": ["melt and quench of 2 cells with the learned potential PET-MAD, 64 runs (164 atoms): 4,152 to 5,146 s each on 4 vCPUs (AMD EPYC).", "r²SCAN relaxation, 127 runs (164 atoms): 97 to 1,127 s each on 16 vCPUs (AMD EPYC, Intel Xeon).", "HSE06 single point, 4 runs (164 atoms): 407 to 981 s each on 16 vCPUs (AMD EPYC, Intel Xeon)."]}